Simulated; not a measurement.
{"formula": "MgAu(SeO3)2", "space_group": "C2/m", "property": "magnetic ground state among collinear orders", "method": {"name": "r²SCAN", "program": "dft", "known_error": "On insulators without a U in our tests, it told rightly whether a magnet has a net moment or is an antiferromagnet in 124 of 135, missed measured ordered moments by 0.4 μB on average, and gave an order to 9 of 22 that really have none. Its competing phases and elements may have used any of our builds. Put on one zero, their energies agreed within 0.13 meV per atom in nine of ten, but about one magnetic run in fifty ended in another state."}, "notes": ["The moments are spins alone, and a site's is that within a sphere whose radius is about 0.4 of its atom's shortest bond.", "A label such as O2 counts that element's sites, in the structure's order.", "The values with spin–orbit coupling rest on a further run, with no atom moved and the spins started along c. All the others leave it out."], "caution": "Some of these results are doubtful; see the notes after them.", "structure": {"cell": {"a": 8.398, "b": 5.426, "c": 6.55, "beta": 95.06}, "sites": [["Mg", "2a", 0, 0, 0], ["Au", "2c", 0, 0, 0.5], ["Se", "4i", 0.3512, 0, 0.2734], ["O", "4i", 0.2414, 0, 0.0545], ["O", "8j", 0.0164, 0.2557, 0.7536]], "relaxed_in": "r²SCAN", "starting_structure": "a calculated one from the Open Quantum Materials Database"}, "values": {"magnetic_order": "antiferromagnetic", "kind_of_order_is_decided_in_this_method": true, "net_moment_μB_per_formula_unit": 0.0, "site_moments_μB": {"Au": [0.45, -0.45], "O2": [0.09, -0.09]}, "with_spin_orbit": {"sizes_of_spin_moments_μB": {"Au": 0.44}}, "without_it_on_the_same_k_points": {"sizes_of_spin_moments_μB": {"Au": 0.45}}, "list_of_orders": [{"order": "the ground state's order (spins opposed in half of the Au–Au pairs at 4.98 Å and all at 6.58 Å)", "energy_meV_per_magnetic_atom": -46}, {"order": "spins opposed in half of the Au–Au pairs at 4.98 Å and none at 6.58 Å", "energy_meV_per_magnetic_atom": -42}, {"order": "spins opposed in all of the Au–Au pairs at 4.98 Å and all at 6.58 Å", "energy_meV_per_magnetic_atom": -5.5}, {"order": "spins opposed in none of the Au–Au pairs at 4.98 Å and all at 6.58 Å", "energy_meV_per_magnetic_atom": -4.9}, {"order": "parallel spins", "energy_meV_per_magnetic_atom": 0}]}, "ground_state": {"method": "r²SCAN", "program": "dft", "energy_above_hull_meV_per_atom": 103}, "notes_on_the_results": {"notes": ["By their coarse meshes of k-points, the list's energies can be several meV off.", "Spins are opposed in half of the Au–Au pairs at 5.00 Å and in all at 5.43 Å. The spins form alternating (1 1 −1) layers, 3.8 Å apart.", "This is the lowest state found from seven collinear starts. The list's distances and energies, per Au, are from rougher runs with fewer k-points, on the structure relaxed from parallel spins. With the two compared states relaxed and with the full k-points, this state lies 48 meV per Au below parallel spins. The list leaves out further states, from −0.5 up.", "Without a U, the gap in r²SCAN of a compound with moments on an open d shell can be several times too narrow."]}}